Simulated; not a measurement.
{"material": "amorphous B₀.₉Al₀.₁O₁.₅ on Si", "family": "amorphous insulators on silicon, germanium and other cubic channels", "design": {"channel": "Si", "host": "B", "guest": "Al", "share": 0.1, "nitrogen": 0}, "what": "one cell of amorphous B₀.₉Al₀.₁O₁.₅", "formula": "Al5B47O78", "method": "Quenched from the melt with the learned potential PET-MAD, which also gave the vibrations, and relaxed with its cell in r²SCAN (our DFT code). The gap with vibrations is from one snapshot, so its difference from the gap at rest is noisy. A gap is at Γ. It passes over one filled level for every 20 anions, and up to as many empty ones that are spread over fewer than ten atoms. The optical permittivity is from r²SCAN in VASP.", "check_against_measurements": {"summary": "This method failed its check, against internal photoemission from one group on 12 channels and photoemission from seven groups on silicon. Between channels, a change in the insulator's conduction edge over the channel's valence edge was 0.68 eV off (root mean square), where 0.5 was allowed and predicting no change gives 0.70. A change of insulator was 0.69 eV off for electrons, against 0.64, and 0.87 for holes, against 0.92. Without silica, both were about twice as far off as predicting no change. Against internal photoemission, the conduction edges of insulators other than silica lay 0.5 eV too low on silicon, on average, and 0.5 eV too high on germanium. Barriers for holes were 0.7 eV too high on average, and Al₂O₃'s and HfO₂'s on silicon 0.9 to 2.3 eV too high. Nine of the alloy channels weren't compared, SiGe among them. The channel's gap, which the barrier for electrons subtracts, is unchecked, as are the density, the permittivity and the bonds.", "properties": {}}, "caveats": ["By our own rule, a cell is partly crystallised if its cations' strongest Bragg peak is over half a perfect crystal's. Glassy ones have 0.15 to 0.4 of it, and some lie between.", "The hybrid's gaps of these glasses can miss those of real films by about 2 eV either way. Silica's is 9.9 eV against a measured 8.9 (Afanas'ev and Stesmans, 2000)."], "quench_ps": 14.1, "partly_crystallised": false, "density_g_cm3": 1.519, "optical_permittivity_zz": 1.925, "gap_ev": {"r2scan": 6.078, "hse06": 7.13, "dielectric_dependent_pbe0": 10.575, "dielectric_dependent_pbe0_with_vibrations": 10.049}, "cations": {"Al": {"anions_around": 4.4, "median_bond_angstrom": 1.766}, "B": {"anions_around": 3.043, "median_bond_angstrom": 1.365}}, "largest_force_left_ev_angstrom": 0.046, "structure_from_learned_potential": {"lattice_angstrom": [[12.519, 0.0, 0.0], [0.0, 12.519, 0.0], [0.0, 0.0, 12.519]], "sites_fractional": [["O", 0.4058, 0.9805, 0.3143], ["B", 0.0019, 0.933, 0.9045], ["B", 0.1427, 0.7747, 0.5883], ["O", 0.2983, 0.1307, 0.5749], ["O", 0.0102, 0.8286, 0.9244], ["O", 0.5778, 0.4342, 0.069], ["O", 0.6302, 0.1324, 0.9127], ["O", 0.5586, 0.0028, 0.0319], ["B", 0.6767, 0.2155, 0.1747], ["O", 0.4562, 0.0375, 0.5458], ["B", 0.9404, 0.013, 0.2488], ["O", 0.4149, 0.4899, 0.7031], ["O", 0.4696, 0.6118, 0.4409], ["B", 0.0303, 0.7102, 0.1611], ["O", 0.9356, 0.6417, 0.4245], ["O", 0.0955, 0.7912, 0.1343], ["O", 0.7904, 0.9558, 0.4866], ["O", 0.3939, 0.5018, 0.0722], ["B", 0.2152, 0.3569, 0.0227], ["O", 0.1307, 0.2111, 0.5451], ["O", 0.9612, 0.6216, 0.8464], ["O", 0.2681, 0.6637, 0.3143], ["B", 0.947, 0.6305, 0.3188], ["O", 0.6317, 0.52, 0.4775], ["O", 0.0433, 0.3272, 0.6607], ["B", 0.9063, 0.546, 0.7938], ["O", 0.5917, 0.1564, 0.1402], ["O", 0.5641, 0.6402, 0.8142], ["B", 0.0236, 0.4066, 0.7336], ["B", 0.6984, 0.6052, 0.4669], ["B", 0.8848, 0.9836, 0.4399], ["B", 0.354, 0.0347, 0.5763], ["O", 0.5045, 0.8451, 0.7286], ["O", 0.9467, 0.0965, 0.18], ["B", 0.8822, 0.2596, 0.9845], ["O", 0.6626, 0.3219, 0.1917], ["B", 0.5782, 0.0388, 0.9308], ["B", 0.461, 0.7666, 0.6732], ["O", 0.9049, 0.9855, 0.9007], ["B", 0.2118, 0.9509, 0.6749], ["O", 0.7842, 0.2216, 0.9548], ["O", 0.573, 0.9907, 0.4035], ["B", 0.5231, 0.5245, 0.4841], ["B", 0.9745, 0.7063, 0.5046], ["B", 0.0996, 0.313, 0.5702], ["O", 0.2049, 0.6795, 0.7869], ["O", 0.714, 0.658, 0.9288], ["B", 0.5505, 0.9989, 0.5104], ["O", 0.4843, 0.7498, 0.5698], ["B", 0.8715, 0.0298, 0.8061], ["O", 0.0906, 0.9951, 0.8847], ["O", 0.235, 0.5424, 0.4556], ["O", 0.0303, 0.6697, 0.2625], ["B", 0.5148, 0.9884, 0.3119], ["O", 0.919, 0.0041, 0.7122], ["B", 0.3444, 0.494, 0.9609], ["B", 0.2677, 0.5601, 0.3526], ["B", 0.4903, 0.4702, 0.0217], ["B", 0.7732, 0.5661, 0.9165], ["B", 0.7954, 0.74, 0.5773], ["O", 0.9512, 0.484, 0.7134], ["B", 0.3907, 0.4512, 0.6074], ["O", 0.2603, 0.3348, 0.1172], ["O", 0.7849, 0.0965, 0.8082], ["O", 0.1414, 0.9725, 0.1161], ["O", 0.9477, 0.3024, 0.9094], ["O", 0.1179, 0.8709, 0.6371], ["O", 0.2611, 0.9613, 0.9659], ["O", 0.4773, 0.3652, 0.2164], ["B", 0.313, 0.7592, 0.3334], ["B", 0.1913, 0.1344, 0.5894], ["O", 0.7224, 0.6651, 0.1749], ["O", 0.7093, 0.6544, 0.3682], ["O", 0.1526, 0.6439, 0.964], ["O", 0.2919, 0.4794, 0.2881], ["Al", 0.3506, 0.4136, 0.1856], ["O", 0.1428, 0.0507, 0.6474], ["O", 0.2852, 0.8423, 0.2665], ["O", 0.8005, 0.5278, 0.8173], ["O", 0.4669, 0.444, 0.5275], ["O", 0.265, 0.4217, 0.9477], ["O", 0.2399, 0.7305, 0.6102], ["O", 0.9792, 0.9827, 0.4917], ["O", 0.9091, 0.2545, 0.0898], ["O", 0.3842, 0.6992, 0.727], ["B", 0.275, 0.7037, 0.7085], ["O", 0.3016, 0.9441, 0.6076], ["B", 0.7529, 0.6376, 0.2727], ["O", 0.3276, 0.9759, 0.1409], ["B", 0.5692, 0.3724, 0.1635], ["B", 0.7205, 0.9196, 0.5594], ["O", 0.3851, 0.7784, 0.4141], ["O", 0.0803, 0.725, 0.5152], ["Al", 0.8337, 0.6079, 0.1096], ["O", 0.7725, 0.1663, 0.1935], ["O", 0.7496, 0.644, 0.5532], ["O", 0.6284, 0.9736, 0.5817], ["O", 0.5434, 0.9805, 0.8458], ["O", 0.1161, 0.3179, 0.9963], ["B", 0.3397, 0.9338, 0.241], ["B", 0.0782, 0.8973, 0.1595], ["Al", 0.0167, 0.979, 0.6226], ["O", 0.8155, 0.522, 0.0064], ["B", 0.2424, 0.9679, 0.0729], ["O", 0.6218, 0.8111, 0.876], ["Al", 0.0235, 0.6946, 0.9431], ["B", 0.1946, 0.9632, 0.8781], ["B", 0.225, 0.6394, 0.8879], ["O", 0.9623, 0.6696, 0.0816], ["O", 0.3278, 0.5948, 0.9024], ["O", 0.5678, 0.9852, 0.217], ["B", 0.8741, 0.1749, 0.1565], ["B", 0.5737, 0.049, 0.1293], ["O", 0.8604, 0.5859, 0.2611], ["O", 0.2388, 0.937, 0.7824], ["B", 0.0506, 0.3409, 0.9134], ["O", 0.1234, 0.3963, 0.5025], ["B", 0.6321, 0.7018, 0.8696], ["O", 0.4611, 0.4709, 0.9152], ["B", 0.2182, 0.4499, 0.5112], ["O", 0.2889, 0.4144, 0.5862], ["Al", 0.4449, 0.5738, 0.8061], ["B", 0.5556, 0.8769, 0.8192], ["O", 0.995, 0.9194, 0.2265], ["O", 0.8774, 0.0162, 0.3361], ["B", 0.7355, 0.1495, 0.8901], ["B", 0.4433, 0.7109, 0.4757], ["O", 0.7325, 0.822, 0.609], ["O", 0.9046, 0.7528, 0.574], ["O", 0.0802, 0.4018, 0.8278]]}, "structure_after_r2scan": {"lattice_angstrom": [[12.19, 0.149, -0.286], [0.149, 13.468, -0.266], [-0.286, -0.266, 12.608]], "sites_fractional": [["O", 0.3957, 0.903, 0.304], ["B", 0.9783, 0.8939, 0.8855], ["B", 0.1503, 0.7912, 0.6047], ["O", 0.272, 0.1405, 0.5768], ["O", 0.9696, 0.7989, 0.9074], ["O", 0.5795, 0.4088, 0.0385], ["O", 0.652, 0.1087, 0.9227], ["O", 0.5837, 0.9794, 0.0205], ["B", 0.6806, 0.1788, 0.1308], ["O", 0.4241, 0.0576, 0.5069], ["B", 0.9552, 0.0477, 0.2462], ["O", 0.4094, 0.5407, 0.7122], ["O", 0.4716, 0.6083, 0.4743], ["B", 0.0005, 0.7394, 0.1639], ["O", 0.939, 0.6702, 0.4308], ["O", 0.0564, 0.8149, 0.1281], ["O", 0.7851, 0.0361, 0.4688], ["O", 0.4035, 0.4949, 0.0763], ["B", 0.2066, 0.3791, 0.0154], ["O", 0.0991, 0.2204, 0.6124], ["O", 0.9531, 0.5887, 0.8743], ["O", 0.265, 0.6117, 0.3261], ["B", 0.9363, 0.6659, 0.3243], ["O", 0.6571, 0.5648, 0.5208], ["O", 0.046, 0.3902, 0.616], ["B", 0.8906, 0.5219, 0.8185], ["O", 0.5925, 0.1206, 0.1448], ["O", 0.5689, 0.6354, 0.8773], ["B", 0.0141, 0.4146, 0.7161], ["B", 0.704, 0.646, 0.4828], ["B", 0.8892, 0.037, 0.4309], ["B", 0.3346, 0.0534, 0.5647], ["O", 0.5624, 0.8112, 0.7408], ["O", 0.9694, 0.1143, 0.1697], ["B", 0.8747, 0.2669, 0.954], ["O", 0.6697, 0.2793, 0.1271], ["B", 0.6213, 0.0124, 0.9287], ["B", 0.4758, 0.7634, 0.6975], ["O", 0.8873, 0.9575, 0.8813], ["B", 0.2126, 0.9664, 0.6748], ["O", 0.7727, 0.2389, 0.9162], ["O", 0.5405, 0.0055, 0.3685], ["B", 0.5482, 0.546, 0.5244], ["B", 0.9806, 0.7383, 0.5053], ["B", 0.1133, 0.3157, 0.579], ["O", 0.2136, 0.7159, 0.8221], ["O", 0.7398, 0.6409, 0.9722], ["B", 0.5237, 0.0261, 0.4744], ["O", 0.464, 0.7481, 0.5925], ["B", 0.8656, 0.0143, 0.7944], ["O", 0.0758, 0.9364, 0.8619], ["O", 0.2534, 0.4948, 0.4594], ["O", 0.0052, 0.7202, 0.2696], ["B", 0.4824, 0.9623, 0.2854], ["O", 0.9069, 0.9883, 0.6994], ["B", 0.3364, 0.5089, 0.9707], ["B", 0.2883, 0.5171, 0.3619], ["B", 0.4883, 0.4587, 0.0112], ["B", 0.7787, 0.5383, 0.9546], ["B", 0.798, 0.8034, 0.5438], ["O", 0.9241, 0.4747, 0.7269], ["B", 0.4179, 0.4734, 0.6318], ["O", 0.2594, 0.3501, 0.1046], ["O", 0.8009, 0.0977, 0.804], ["O", 0.1429, 0.9648, 0.1114], ["O", 0.9337, 0.3254, 0.8933], ["O", 0.1224, 0.8889, 0.6277], ["O", 0.2491, 0.9177, 0.9601], ["O", 0.4909, 0.3348, 0.1794], ["B", 0.2974, 0.7058, 0.344], ["B", 0.17, 0.1419, 0.6147], ["O", 0.6941, 0.6627, 0.184], ["O", 0.6959, 0.6634, 0.3759], ["O", 0.1443, 0.6601, 0.9803], ["O", 0.3393, 0.45, 0.2999], ["Al", 0.3676, 0.4015, 0.1779], ["O", 0.133, 0.0556, 0.6607], ["O", 0.2747, 0.77, 0.2633], ["O", 0.7878, 0.5011, 0.854], ["O", 0.5128, 0.4675, 0.575], ["O", 0.2439, 0.4553, 0.9557], ["O", 0.2462, 0.7538, 0.6467], ["O", 0.9808, 0.0122, 0.4877], ["O", 0.9195, 0.2324, 0.0469], ["O", 0.3972, 0.7274, 0.768], ["B", 0.284, 0.7338, 0.7455], ["O", 0.3012, 0.9687, 0.6073], ["B", 0.7376, 0.6477, 0.2808], ["O", 0.3126, 0.8778, 0.1299], ["B", 0.5777, 0.3386, 0.1198], ["B", 0.7132, 0.9812, 0.517], ["O", 0.3494, 0.7413, 0.4369], ["O", 0.0878, 0.732, 0.5375], ["Al", 0.8097, 0.6222, 0.1119], ["O", 0.7824, 0.1345, 0.1274], ["O", 0.7556, 0.711, 0.5515], ["O", 0.6124, 0.0204, 0.5432], ["O", 0.6217, 0.9491, 0.8414], ["O", 0.11, 0.3361, 0.9809], ["B", 0.3278, 0.8516, 0.2333], ["B", 0.0665, 0.9137, 0.1593], ["Al", 0.0106, 0.9821, 0.6159], ["O", 0.8171, 0.5044, 0.0478], ["B", 0.2334, 0.9188, 0.0661], ["O", 0.6646, 0.7886, 0.9046], ["Al", 0.0042, 0.6846, 0.9528], ["B", 0.1869, 0.9327, 0.8684], ["B", 0.2245, 0.6634, 0.9145], ["O", 0.9399, 0.6824, 0.0882], ["O", 0.3266, 0.6112, 0.929], ["O", 0.5143, 0.9676, 0.1845], ["B", 0.8878, 0.1639, 0.1149], ["B", 0.5669, 0.0251, 0.1179], ["O", 0.8526, 0.6144, 0.2684], ["O", 0.2447, 0.9459, 0.7799], ["B", 0.0424, 0.3493, 0.8942], ["O", 0.1877, 0.3369, 0.5071], ["B", 0.653, 0.6888, 0.9147], ["O", 0.4432, 0.4766, 0.911], ["B", 0.2599, 0.4135, 0.5209], ["O", 0.3343, 0.4096, 0.6044], ["Al", 0.4426, 0.5937, 0.8341], ["B", 0.6134, 0.8489, 0.8322], ["O", 0.9987, 0.9527, 0.2337], ["O", 0.8947, 0.0719, 0.3307], ["B", 0.7422, 0.1471, 0.8796], ["B", 0.4256, 0.6978, 0.5023], ["O", 0.7298, 0.8822, 0.5384], ["O", 0.9121, 0.8108, 0.5469], ["O", 0.0784, 0.3827, 0.8012]]}, "run_times": ["r²SCAN and HSE06 on the channel's crystal in our DFT code (8 atoms): 26 s on 16 vCPUs (Intel Xeon).", "melt, quench and vibrations of the glass with PET-MAD, 6 runs (130 atoms): 1,109 to 1,446 s each on 4 vCPUs (Intel Xeon).", "r²SCAN relaxation of the glass in our DFT code, 6 runs (130 atoms): 233 to 2,054 s each on 16 vCPUs (AMD EPYC, Intel Xeon).", "levels of the glass in our DFT code, once with HSE06 and twice with dielectric-dependent PBE0, 6 runs (130 atoms): 219 to 491 s each on 16 vCPUs (AMD EPYC, Intel Xeon).", "melt and quench of the insulator on the channel with PET-MAD, 10 runs (249 atoms): 876 to 1,193 s each on 16 vCPUs (AMD EPYC, Intel Xeon).", "r²SCAN relaxation of the stack in our DFT code, 10 runs (249 atoms): 139 to 665 s each on 16 vCPUs (AMD EPYC, Intel Xeon)."]}